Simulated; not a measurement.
{"formula": "KI", "space_group": "Fm-3m", "property": "relaxed structure and ground state", "method": {"name": "SCAN", "program": "VASP 6.6.1", "in_general": "The crystal is relaxed with density functional theory in VASP, a plane-wave PAW code, using SCAN, a meta-GGA functional, with spin. DFT starts from a learned potential's guess (PET-MAD or PET-OMat) where that lies near the starting structure, and from the starting structure too where the guess goes far. A few collinear magnetic orders are tried wherever a moment survives, and the relaxation keeps the starting symmetry unless such an order lowers it. All this is at 0 K, for perfectly ordered crystals, without zero-point energy, spin–orbit coupling, a Hubbard U or long-range dispersion forces. VASP gives the energies, forces and stresses, and our own optimiser moves the atoms and the cell, with the stress corrected for the finite cutoff.", "caveats": ["Spin–orbit coupling, which is left out, may narrow this gap. In our tests on 207 iodides, pooled over methods from PBE and r²SCAN to hybrids and G₀W₀, it took 0.2 eV off the gap in the median, and up to 0.5."]}, "values": {"volume_Å3_per_atom": 43.84, "density_g_per_cm3": 3.14, "formation_energy_eV_per_atom": -1.674, "band_gap_eV": 4.57, "least_direct_gap_eV": 4.57, "magnetic_order": "none"}, "structure": {"cell": {"a": 7.052}, "sites": [["K", "4a", 0, 0, 0], ["I", "4b", 0.5, 0.5, 0.5]], "relaxed_in": "SCAN", "starting_structure": "a measured one from the Crystallography Open Database", "before_relaxation": {"space_group": "Fm-3m", "cell": {"a": 7.049}, "sites": [["K", "4a", 0, 0, 0], ["I", "4b", 0.5, 0.5, 0.5]]}}, "measured": ["Measured at an unlisted temperature: a = 7.066 Å (Wyckoff, Crystal Structures, volume 1, 1963; COD 9008654). The relaxed volume is 0.6% smaller.", "The calculation began from the structure of COD 9009735 (the Crystallography Open Database).", "That cell is probably in kX units, and so 0.2% too short, which makes its volume 0.6% too small."], "notes_on_the_results": {"notes": ["Relaxed KI: space group Fm-3m, 2 atoms in the primitive cell, 43.84 Å³ per atom, 3.14 g/cm³", "Neighbours: K has 6 I at 3.53 Å [KI₆ octahedron]. I has 6 K at 3.53 Å.", "Formation energy: −1.674 eV per atom, from bcc K (space group Im-3m) and solid I₂ (space group Cmce).", "Magnetism: no moments survive from a start with parallel spins.", "Band gap (SCAN): 4.57 eV, direct, at Γ. Spin–orbit coupling, which is left out, may narrow this gap. In our tests on 207 iodides, pooled over methods from PBE and r²SCAN to hybrids and G₀W₀, it took 0.2 eV off the gap in the median, and up to 0.5."]}, "run_times": {"this_calculation": ["VASP, SCAN single point (2 atoms, 4×4×4 k-mesh, spin-polarised, light settings): 20 s on 4 vCPUs (AMD EPYC).", "The learned potential PET-OMat, finite-difference Hessian to precondition DFT's relaxation, 2 runs (2 atoms): 9 to 10 s each on 4 vCPUs (AMD EPYC).", "VASP, SCAN relaxation, 2 runs (2 atoms, 3 steps): 31 s (4×4×4 k-mesh) and 46 s (6×6×6 k-mesh) on 4 vCPUs (AMD EPYC).", "VASP, SCAN single point with band energies (2 atoms, 5×5×5 k-mesh, bands at 49 k-points): 60 s on 4 vCPUs (AMD EPYC).", "Together these used 12 vCPU-minutes."]}}